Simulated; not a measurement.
{"formula": "La2TeF4", "space_group": "R-3m", "property": "surface energy and band edges", "of": {"face": "(1 0 -1 4)", "termination": "F, with F at 0.58 Å and La at 1.24 Å beneath it as cut"}, "method": {"name": "r²SCAN on a slab, with HSE06 for the band edges that are marked so", "program": "dft", "known_error": "In our tests on ten faces, ionisation energies were on average 0.4 eV off in HSE06 and 0.8 in r²SCAN, and up to 1.1 and 1.7 too low (MgO), and seven faces' affinities 0.3 and 0.4 eV off on average, and up to 0.9 and 1.2; the surface energy is untested."}, "notes": ["The cut breaks 14.9 La–F (2.45 to 2.68 Å) and 5.0 La–Te (3.38 Å) bonds per nm², for the two new faces together.", "The slab is bare and stoichiometric. A learned potential (PET-OMat) chose its cut and starting positions, from which r²SCAN relaxed it, with its middle held. A reconstruction may have been missed.", "The remaining notes are on the crystal's structure and ground state.", "The gap of a halide in r²SCAN is typically 25 to 35% too narrow, by our tests.", "With spin–orbit coupling a gap in r²SCAN is usually too narrow, so it needn't be nearer the real one than the gap without."], "structure": {"cell": {"a": 4.229, "c": 24.536}, "sites": [["La", "6c", 0, 0, 0.2384], ["Te", "3a", 0, 0, 0], ["F", "6c", 0, 0, 0.1396], ["F", "6c", 0, 0, 0.4356]], "relaxed_in": "r²SCAN", "starting_structure": "a calculated one from the Alexandria database", "slab": {"atoms": 42, "thickness_A": 18.9, "surface_cell": {"a": 4.23, "b": 9.53, "gamma": 90.0}}}, "values": {"surface_energy_J_per_m2": 0.64, "ionisation_energy_eV": 4.94, "electron_affinity_eV": 2.54, "ionisation_energy_hse06_eV": 5.16, "electron_affinity_hse06_eV": 1.94, "gap_at_face_eV": 2.4, "tensile_surface_stress_averaged_over_directions_N_per_m": 0.7, "outer_atoms_move_out_from_slab_middle_A": {"F": -0.33}}, "ground_state": {"method": "r²SCAN", "program": "dft", "energy_above_hull_meV_per_atom": 0, "magnetic_order": "none"}, "notes_on_the_results": {"notes": ["The values leave out spin–orbit coupling, which takes the crystal's gap from 2.40 to 2.16 eV, and can move both band edges."]}, "run_times": {"this_property": ["The learned potential PET-OMat, first guess at the structure, which DFT may not use (7 atoms): 11 s on 4 vCPUs (Intel Xeon).", "The learned potential PET-OMat, screening and relaxations of candidate slabs, 3 runs (at most 128 atoms): from 32 s (1 face) to 3.9 min (13 faces) on 16 vCPUs (AMD EPYC), summing to 5.1 min.", "r²SCAN relaxation in a fixed cell, 4 runs (8 k-points, cell with vacuum): from 14 s (28 atoms, 5 steps) to 21 s (28 atoms, 6 steps) on 16 vCPUs, summing to 71 s.", "r²SCAN relaxation in a fixed cell, 2 runs (16 k-points, cell with vacuum): 13 s (14 atoms, 5 steps) and 15 s (21 atoms, 2 steps) on 4 vCPUs (AMD EPYC).", "r²SCAN single point, 10 runs: from 6 s (7 atoms, 75 k-points) to 47 s (28 atoms, 15 k-points, cell with vacuum) on 4 vCPUs (AMD EPYC), summing to 2.9 min.", "r²SCAN single point, 2 runs (42 atoms, 15 k-points, cell with vacuum): 13 to 17 s each on 16 vCPUs (AMD EPYC).", "r²SCAN single point with band energies, 3 runs (cell with vacuum): from 10 s (21 atoms, 25 k-points, bands at 16 k-points) to 70 s (42 atoms, 15 k-points, bands at 32 k-points) on 16 vCPUs, summing to 1.9 min.", "r²SCAN single point with band energies, 2 runs (7 atoms, bands at 1 k-point): 5 s (100 k-points) and 5 s (50 k-points) on 4 vCPUs (AMD EPYC).", "HSE06 single point with band energies (7 atoms, 100 k-points, bands at 2 k-points): 14 s on 16 vCPUs (AMD EPYC).", "HSE06 single point, 3 runs (cell with vacuum): from 34 s (14 atoms, 9 k-points) to 40 s (28 atoms, 6 k-points) on 16 vCPUs, summing to 1.8 min.", "Together these used 3.1 vCPU-hours.", "These runs were for 3 cuts of its faces together."]}}